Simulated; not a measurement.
{"guest": "H", "face": "C54-TiSi₂(111)", "about": "H on the face and between the atoms under it. That bears on whether it gathers at the face of a growing film of TiSi2, or is buried in it. The face was cut from the crystal with a = 4.81, b = 8.27, c = 8.54 Å, with Si outermost.", "coverage": "7 H atoms in the cell, or 10.3 on each nm². One goes under the face while the others stay on their sites.", "method": "Plane-wave PAW DFT in VASP 6.6.1, with its usual datasets at 450 eV. rev-vdW-DF2 made the structures, from the proposals of the learned potential PET-MAD. RPBE, BEEF-vdW and r²SCAN+rVV10 are single points on those, with all lengths scaled to each one's own lattice. The face is an ideal one, in a small cell with no other defect, and energies are electronic unless they say otherwise. The slab is Ti18Si36, 10.6 Å thick with its lowest 15 atoms held, in a cell of 0.68 nm² by 24.4 Å. Its k-mesh is 3×2 shifted for structures and 5×4 shifted for energies, which are extrapolated from a Gaussian smearing of 0.2 eV, and have a dipole correction. The slab's runs have no spin, and each state was tested for a magnet from one start in rev-vdW-DF2. As the clean slab relaxed, an atom moved by 1.07 Å from the ideal cut. Against rev-vdW-DF2's, lengths are +0.7% in RPBE, -0.1% in BEEF-vdW, -0.4% in r²SCAN+rVV10. A depth is measured from the surface that a ball of radius 4 Å traces as it rolls over the film's nuclei. An atom is on the face where that is negative, shallow down to 2.15 Å, and deep from there to 4.3 Å.", "search": "PET-MAD relaxed 64 layers on the lone atom's sites, and DFT 3 of them. The layer is the lowest whose atoms all stay apart and on the face. It was then lowered by 1 move of a single atom to a better site on the face. The atom that goes under is PET-MAD's most weakly bound, among those whose removal moves no other by over 0.9 Å, if there are any. PET-MAD relaxed 480 starts of that atom, on the face and under it, and found 80 minima that leave the other atoms on their sites. DFT relaxed the lowest few of each zone, and also started in up to three shallow holes where PET-MAD has no minimum. A zone's state is the lowest that ended there. Any structure in which whole planes of the film had slid was set aside, even if lower, since these values are for the unfaulted film. PET-MAD then tried 96 bands between near minima, and 48 pushes of the atom. A top is the highest saddle that DFT converged on the lowest route that was found between two states, and was followed down on both sides. A route may begin at any site on the face whose depth is less than −0.8 Å, since moves along the face are taken to be easier. A lower state or route may exist, and a hop this near the face needn't have the bulk's barrier. Last, as a test, each buried state with a film atom over 0.6 Å off its clean site was shaken at random, by about 0.08 Å an atom, and relaxed again. One such shake can miss an unstable state.", "known_errors": ["Our check against measurements, mostly quoted ones, had only lone atoms in pure metals, with no halogen and only two on a lattice site. It added the interstitials' zero-point energies. For the deepest H's energy against the enthalpy of solution in the bulk, in 14 cases (H), rev-vdW-DF2 was off by a mean 0.11 eV (24% of their mean size), and by 21% in the changes between them, which met our mark. The first figure is 42% in RPBE, 52% in BEEF-vdW and 23% in r²SCAN+rVV10. For the face's state against the deepest, beside the enthalpy of segregation, in 15 cases (C, S, Si and H), rev-vdW-DF2 was off by a mean 0.29 eV (23% of their mean size), and by 56% in the changes between them, which missed our mark. The first figure is 25% in RPBE, 25% in BEEF-vdW and 30% in r²SCAN+rVV10. Those on a lattice site were off by 0.70 eV (50%) and 0.75 eV (79%), against measurements that we had marked beforehand as weak.", "For the barriers against measured ones, most of which are of diffusion in the bulk and were set beside the inner hop's, in 15 cases (C, H, N and O), rev-vdW-DF2 was off by a mean 0.24 eV (18% of their mean size), and by 34% in the changes between them, which missed our mark. The first figure is 17% in RPBE, 19% in BEEF-vdW and 19% in r²SCAN+rVV10.", "In random samples, the differences between a case's states and tops moved by a mean 0.01 eV (1% of their mean size) and at most 0.10 eV, in 174 cases, with two more k-points each way in rev-vdW-DF2. Lone atoms' formation energies then moved by a mean 0.01 eV (1% of their mean size) and at most 0.14 eV, in 171 cases. The Bader charges' grid wasn't tested.", "Our DFT code, a second code with its own datasets, differed on the energies between states and tops by a mean 0.02 eV (1% of their mean size) and at most 0.14 eV, in 122 cases, and in r²SCAN+rVV10 by a mean 0.02 eV (1% of their mean size) and at most 0.15 eV, in 122 cases. It didn't repeat the formation energies.", "On lattice sites, a larger slab moved those differences in rev-vdW-DF2 by a mean 0.11 eV (13% of their mean size) and at most 0.53 eV, in 18 cases, and the formation energies by a mean 0.09 eV (5% of their mean size) and at most 0.59 eV, in 20 cases.", "Between the atoms, a larger slab moved those differences in rev-vdW-DF2 by a mean 0.08 eV (4% of their mean size) and at most 0.37 eV, in 9 cases, and the formation energies by a mean 0.05 eV (4% of their mean size) and at most 0.20 eV, in 9 cases.", "With three times the starts, on the same potential, 1 of 119 states and 1 of 15 tops were new or over 0.05 eV lower."], "states": {"on the face": {"mean_formation_energy_eV": {"from": "½ H2, in the gas", "rev-vdW-DF2": -0.18, "RPBE": -0.04, "BEEF-vdW": -0.05, "r²SCAN+rVV10": -0.2, "range": "0.16 eV, 136% of their mean size", "signs": "agree"}, "in_rev-vdW-DF2": {"depth_Å": -0.93, "height_over_the_clean_face's_outermost_atoms_Å": -0.36, "nearest_neighbours_Å": {"Si": [1.85], "Ti": [1.9, 1.94], "H": [1.95]}, "nearest_other_guest_Å": 1.95, "bader_charge_e": -0.52, "largest_move_of_a_film_atom_Å": 1.25, "strain_energy_of_the_film_without_its_guests_on_the_structures_mesh_eV": 1.39, "wavenumbers_cm-1": "664 952 1227", "it_and_its_neighbours_Å": "H 0.00 0.00 -0.36; Si 1.67 -0.70 -0.71; Ti -0.73 -1.67 -0.88; Ti 0.14 1.20 -1.87; H -1.51 -0.73 0.64; H -1.33 -2.93 0.49; H -1.37 3.08 0.43; H -3.49 -1.32 1.76; H 2.18 0.34 0.44; H -3.23 0.75 0.56"}}, "shallow": {"energy_over_that_on_the_face_eV": {"rev-vdW-DF2": 0.65, "RPBE": 0.64, "BEEF-vdW": 0.7, "r²SCAN+rVV10": 0.68, "range": "0.06 eV, 9% of their mean size", "signs": "agree"}, "in_rev-vdW-DF2": {"depth_Å": 2.12, "height_over_the_clean_face's_outermost_atoms_Å": -3.33, "nearest_neighbours_Å": {"Si": [1.79, 1.89], "Ti": [1.81, 1.81]}, "nearest_other_guest_Å": 4.03, "bader_charge_e": -0.61, "largest_move_of_a_film_atom_Å": 1.15, "strain_energy_of_the_film_without_its_guests_on_the_structures_mesh_eV": 1.45, "wavenumbers_cm-1": "593 956 1615", "it_and_its_neighbours_Å": "H 0.00 0.00 -3.33; Si -1.06 1.43 -3.17; Ti 0.61 -0.74 -1.80; Ti -0.97 -0.78 -4.65; Si 1.42 0.15 -4.57; H -0.90 -4.85 0.50; H -0.91 1.13 0.43; H -2.87 -3.23 1.76; H 2.70 -1.60 0.52; H -0.93 -2.51 0.53; H -2.73 -1.15 0.57"}}, "deep": {"energy_over_that_on_the_face_eV": {"rev-vdW-DF2": 0.59, "RPBE": 0.59, "BEEF-vdW": 0.64, "r²SCAN+rVV10": 0.63, "range": "0.05 eV, 8% of their mean size", "signs": "agree"}, "in_rev-vdW-DF2": {"depth_Å": 2.41, "height_over_the_clean_face's_outermost_atoms_Å": -3.65, "nearest_neighbours_Å": {"Si": [1.8, 1.86], "Ti": [1.83, 1.84]}, "nearest_other_guest_Å": 4.66, "bader_charge_e": -0.6, "largest_move_of_a_film_atom_Å": 1.15, "strain_energy_of_the_film_without_its_guests_on_the_structures_mesh_eV": 1.43, "wavenumbers_cm-1": "781 977 1475", "it_and_its_neighbours_Å": "H 0.00 0.00 -3.65; Si 0.85 1.28 -4.58; Ti 0.06 0.33 -1.85; Ti -1.51 0.27 -4.66; Si 0.07 -1.84 -3.34; H -1.42 -3.80 0.49; H -1.44 2.19 0.44; H -3.39 -2.16 1.77; H 2.17 -0.53 0.53; H -1.45 -1.45 0.53; H -3.25 -0.08 0.57"}}}, "barriers": {"rates": "By transition-state theory for one atom, at kT/h over the highest in free energy of the top and the two states, with no tunnelling or count of equivalent paths. Only that atom vibrates, harmonically and as in rev-vdW-DF2, with modes under 50 cm⁻¹ raised to that. At a top it has the two modes across its own motion.", "°C": [200, 300, 400], "from the face to the shallow state": {"route": "PET-MAD's route has 6 saddles, of which DFT tried the highest 4. DFT tried the tops of 3 routes.", "inward": {"barrier_eV": {"rev-vdW-DF2": 1.08, "RPBE": 1.06, "BEEF-vdW": 1.13, "r²SCAN+rVV10": 1.15, "range": "0.09 eV, 8% of their mean size"}, "rev-vdW-DF2_zero_point_change_to_the_top_eV": -0.01, "rev-vdW-DF2_prefactor_at_300_°C_per_s": "9.1e+12", "log10_rate_constant_per_s": {"rev-vdW-DF2": [1.5, 3.5, 5.0], "RPBE": [1.7, 3.7, 5.1], "BEEF-vdW": [0.9, 3.1, 4.6], "r²SCAN+rVV10": [0.7, 2.9, 4.4], "range": [1.0, 0.8, 0.7]}}, "outward": {"barrier_eV": {"rev-vdW-DF2": 0.43, "RPBE": 0.42, "BEEF-vdW": 0.44, "r²SCAN+rVV10": 0.47, "range": "0.05 eV, 11% of their mean size"}, "rev-vdW-DF2_zero_point_change_to_the_top_eV": -0.03, "rev-vdW-DF2_prefactor_at_300_°C_per_s": "9.0e+12", "log10_rate_constant_per_s": {"rev-vdW-DF2": [8.6, 9.4, 10.0], "RPBE": [8.8, 9.5, 10.1], "BEEF-vdW": [8.6, 9.4, 9.9], "r²SCAN+rVV10": [8.2, 9.1, 9.7], "range": [0.6, 0.4, 0.4]}}, "top_in_rev-vdW-DF2": {"depth_Å": 2.09, "height_over_the_clean_face's_outermost_atoms_Å": -3.17, "nearest_neighbours_Å": {"Si": [1.69, 1.74], "Ti": [1.74]}, "nearest_other_guest_Å": 3.92, "bader_charge_e": -0.69, "largest_move_of_a_film_atom_Å": 1.13, "strain_energy_of_the_film_without_its_guests_on_the_structures_mesh_eV": 1.49, "wavenumbers_cm-1": "1083 1625", "it_and_its_neighbours_Å": "H 0.00 0.00 -3.17; Si 1.28 -1.10 -3.09; Ti -1.16 0.01 -1.87; Si -0.45 0.95 -4.56; H -2.63 -4.11 0.52; H -2.63 1.84 0.42; H 3.05 -2.48 1.79; H 0.96 -0.88 0.52; H -2.66 -1.77 0.54; H 3.19 -0.41 0.58"}, "minima_on_its_two_sides_in_rev-vdW-DF2": {"outer": {"is": "shallow", "depth_Å": 1.36, "eV_against_the_top_on_the_structures_mesh": -0.4}, "inner": {"is": "deep", "depth_Å": 2.41, "eV_against_the_top_on_the_structures_mesh": -0.49}}}, "from the shallow state to the deep state": {"route": "PET-MAD's route has 1 saddle. DFT tried the tops of 3 routes.", "inward": {"barrier_eV": {"rev-vdW-DF2": 0.05, "RPBE": 0.06, "BEEF-vdW": 0.06, "r²SCAN+rVV10": 0.06, "range": "0.01 eV, of values near zero"}, "rev-vdW-DF2_zero_point_change_to_the_top_eV": -0.02, "rev-vdW-DF2_prefactor_at_300_°C_per_s": "8.9e+12", "log10_rate_constant_per_s": {"rev-vdW-DF2": [12.6, 12.7, 12.7], "RPBE": [12.5, 12.6, 12.7], "BEEF-vdW": [12.5, 12.6, 12.7], "r²SCAN+rVV10": [12.4, 12.5, 12.6], "range": [0.2, 0.2, 0.1]}}, "outward": {"barrier_eV": {"rev-vdW-DF2": 0.1, "RPBE": 0.11, "BEEF-vdW": 0.11, "r²SCAN+rVV10": 0.11, "range": "0.01 eV, 9% of their mean size"}, "rev-vdW-DF2_zero_point_change_to_the_top_eV": -0.02, "rev-vdW-DF2_prefactor_at_300_°C_per_s": "9.8e+12", "log10_rate_constant_per_s": {"rev-vdW-DF2": [12.1, 12.3, 12.4], "RPBE": [12.0, 12.2, 12.4], "BEEF-vdW": [12.0, 12.2, 12.4], "r²SCAN+rVV10": [11.9, 12.2, 12.3], "range": [0.2, 0.1, 0.1]}}, "top_in_rev-vdW-DF2": {"depth_Å": 2.27, "height_over_the_clean_face's_outermost_atoms_Å": -3.5, "nearest_neighbours_Å": {"Si": [1.7], "Ti": [1.78, 1.78]}, "nearest_other_guest_Å": 4.4, "bader_charge_e": -0.62, "largest_move_of_a_film_atom_Å": 1.15, "strain_energy_of_the_film_without_its_guests_on_the_structures_mesh_eV": 1.48, "wavenumbers_cm-1": "1145 1772", "it_and_its_neighbours_Å": "H 0.00 0.00 -3.50; Si 1.08 0.62 -4.66; Ti 0.28 -0.33 -1.77; Ti -1.30 -0.37 -4.66; H -1.22 -4.44 0.50; H -1.24 1.54 0.43; H -3.19 -2.81 1.76; H 2.39 -1.19 0.54; H -1.25 -2.09 0.53; H -3.04 -0.73 0.57"}, "minima_on_its_two_sides_in_rev-vdW-DF2": {"outer": {"is": "shallow", "depth_Å": 2.11, "eV_against_the_top_on_the_structures_mesh": -0.05}, "inner": {"is": "deep", "depth_Å": 2.41, "eV_against_the_top_on_the_structures_mesh": -0.1}}}}, "doubts": ["Some of these results are doubtful; see the notes after them."], "notes_on_the_results": {"doubts": ["The shallow and deep states lie at nearly one depth, on either side of the zones' boundary.", "The layer has rebuilt the face, with one of the film's atoms 1.3 Å off its clean site. The film's sites are counted from that form, and other such forms may be lower."]}, "run_times": ["rev-vdW-DF2 single points on a crystal at several volumes in VASP (6 atoms): 784 s on 16 vCPUs (AMD EPYC).", "RPBE single points on a crystal at several volumes in VASP (6 atoms): 281 s on 16 vCPUs (AMD EPYC).", "BEEF-vdW single points on a crystal at several volumes in VASP (6 atoms): 917 s on 16 vCPUs (AMD EPYC).", "r²SCAN+rVV10 single points on a crystal at several volumes in VASP (6 atoms): 1,004 s on 16 vCPUs (AMD EPYC).", "a search with the learned potential PET-MAD, 11 runs (54 to 61 atoms): 23 to 2,708 s each on 16 vCPUs (AMD EPYC, Intel Xeon).", "rev-vdW-DF2 relaxation of a slab in VASP, with the learned potential PET-MAD choosing the steps, 29 runs (54 to 61 atoms): 217 to 1,560 s each on 16 vCPUs (AMD EPYC, Intel Xeon).", "rev-vdW-DF2 single point on a slab in VASP, with Bader's charges by critic2, 9 runs (54 to 61 atoms): 608 to 896 s each on 16 vCPUs (AMD EPYC, Intel Xeon).", "RPBE, BEEF-vdW and r²SCAN+rVV10 single points on a slab in VASP, 6 runs (54 to 61 atoms): 1,650 to 4,617 s each on 16 vCPUs (AMD EPYC).", "rev-vdW-DF2 test for spin in VASP (54 atoms): 1,102 s on 16 vCPUs (AMD EPYC).", "rev-vdW-DF2 test for spin, force constants of a guest, and single point without it in VASP, 5 runs (61 atoms): 956 to 1,739 s each on 16 vCPUs (AMD EPYC, Intel Xeon).", "rev-vdW-DF2 search for a saddle in VASP, with the learned potential PET-MAD choosing the steps, 9 runs (61 atoms): 392 to 889 s each on 16 vCPUs (AMD EPYC, Intel Xeon).", "rev-vdW-DF2 band between two minima in VASP, with the learned potential PET-MAD choosing the steps (61 atoms): 1,048 s on 32 vCPUs (AMD EPYC).", "rev-vdW-DF2 relaxations from a saddle's two sides in VASP, with the learned potential PET-MAD choosing the steps, 2 runs (61 atoms): 1,075 to 1,762 s each on 16 vCPUs (AMD EPYC).", "rev-vdW-DF2 relaxation of a molecule, and its single points in four functionals, in VASP (2 atoms): 132 s on 16 vCPUs (AMD EPYC)."]}